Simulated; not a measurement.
{"formula": "YTi2O5", "space_group": "Pmmn", "property": "electric field gradients and quadrupole couplings", "method": {"name": "r²SCAN+U (U = 1.4 eV on Ti)", "program": "dft", "known_error": "In our tests on 74 crystals, none a known magnet or with a U, 83 quadrupole couplings lay typically 10% from the measured ones, but small ones can be far off, and in four salts with nearly degenerate d orbitals Fe's Mössbauer splittings were mostly 1.6 to 3 times too large."}, "notes": ["The gradients are for atoms at rest. Vzz is the tensor's principal value of largest size. A coupling is the size of eQVzz/h, for the isotope's tabulated quadrupole moment Q (Stone, IAEA, INDC(NDS)-0833, 2021). A site's number counts its element's sites in the structure's order.", "The gradients are those of the magnetic state, whose order, uneven filling of the orbitals or slight distortion can give a site a gradient or an asymmetry that the structure's symmetry forbids. Where it makes a site's atoms differ, the largest is given. An NQR line leaves out the hyperfine field of that order, which would split it.", "The remaining notes are on the crystal's structure and ground state.", "r²SCAN+U can choose the wrong magnetic order, or give one to a crystal that really has none.", "A U can give moments to a compound with one d electron that really has none, as it does the metal SrVO₃, and VO₂, whose ions really pair."], "caution": "Some of these results are doubtful; see the notes after them.", "structure": {"origin_choice": 2, "cell": {"a": 3.516, "b": 11.726, "c": 4.937}, "sites": [["Y", "2a", 0.25, 0.25, 0.1562], ["Ti", "4e", 0.25, 0.5944, 0.3861], ["O", "2b", 0.25, 0.75, 0.5377], ["O", "4e", 0.25, 0.0794, 0.4361], ["O", "4e", 0.25, 0.6353, 0.0393]], "relaxed_in": "r²SCAN+U (U = 1.4 eV on Ti)", "starting_structure": "a calculated one from the Alexandria database"}, "values": {"sites": {"Y": {"Vzz_1e21_V_per_m2": -9.28, "asymmetry": 0.56}, "Ti": {"Vzz_1e21_V_per_m2": 2.7, "asymmetry": 0.89, "Vzz_axis": "along c", "isotope": "49Ti", "quadrupole_coupling_size_MHz": 16.1, "highest_NQR_line_MHz": 3.16}, "O1": {"Vzz_1e21_V_per_m2": 1.29, "asymmetry": 0.39, "isotope": "17O", "quadrupole_coupling_size_MHz": 0.798, "highest_NQR_line_MHz": 0.233}, "O2": {"Vzz_1e21_V_per_m2": -1.09, "asymmetry": 0.35, "isotope": "17O", "quadrupole_coupling_size_MHz": 0.673, "highest_NQR_line_MHz": 0.197}, "O3": {"Vzz_1e21_V_per_m2": 2.18, "asymmetry": 0.95, "isotope": "17O", "quadrupole_coupling_size_MHz": 1.35, "highest_NQR_line_MHz": 0.36}}}, "ground_state": {"method": "r²SCAN+U", "program": "dft", "energy_above_hull_meV_per_atom": 87, "magnetic_order": "ferromagnetic", "kind_of_order_is_decided_in_this_method": false}, "notes_on_the_results": {"notes": ["At Y, O1, O2 and O3, a coarser mesh of k-points may change the gradient by up to a quarter, or by 0.04 × 10²¹ V/m² where it is small.", "Where the asymmetry is near 1, Vzz's sign and axis say little.", "The remaining notes are on the crystal's structure and ground state.", "The magnetic order is undecided, since the lowest states are too close to rank with confidence.", "The electrons with a U may settle in several states, and this is the lowest that a search found in this cell.", "The crystal comes out as a metal with its U, which suits insulators: a U favours moments, and an order of charges or orbitals that would open a gap can be missed."]}, "run_times": {"this_property": ["r²SCAN+U single point with electric field gradients, 2 runs (16 atoms, spin-polarised): 30 s (420 k-points) and 49 s (936 k-points) on 16 vCPUs (AMD EPYC)."]}}